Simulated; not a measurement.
{"formula": "YMgPt2Zn2", "space_group": "P-3m1", "property": "Bader charges", "method": {"name": "r²SCAN, with Bader's analysis of the density", "program": "our DFT code", "known_error": "In our tests on over 100 crystals, our DFT code's and VASP's mean charges of an element differed by 0.01 e in the median, and by about 0.3 e at most, in perchlorates, where our DFT code's match a calculation with all the electrons."}, "notes": ["A Bader charge is not an oxidation state: in a salt it's usually smaller, and in an alloy it also counts how the atoms share the space.", "Our own script averages the atoms' charges, and gives any maximum of the density on a bond between two like atoms of a non-metal or metalloid to those atoms.", "Electrons between the atoms, as in an electride, count as an atom's unless the density has a maximum there.", "The values leave out spin–orbit coupling."], "structure": {"cell": {"a": 4.365, "c": 6.509}, "sites": [["Y", "1a", 0, 0, 0], ["Mg", "1b", 0, 0, 0.5], ["Pt", "2d", "1/3", "2/3", 0.2788], ["Zn", "2d", "1/3", "2/3", 0.6993]], "relaxed_in": "r²SCAN", "starting_structure": "a calculated one from the Alexandria database"}, "values": {"mean_charges_e": {"Y": 1.83, "Mg": 1.6, "Pt": -1.79, "Zn": 0.07}, "mean_basin_volumes_Å3": {"Y": 15.3, "Mg": 5.7, "Pt": 28.3, "Zn": 15.0}}, "ground_state": {"method": "r²SCAN", "program": "our DFT code", "energy_above_hull_meV_per_atom": 7, "magnetic_order": "none"}, "run_times": {"this_property": ["Our DFT code, r²SCAN single point with Bader charges (6 atoms, 972 k-points): 18 s on 4 vCPUs (AMD EPYC)."]}}